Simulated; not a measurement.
{"formula": "Ca2Pt3Ga4Sn", "space_group": "P-4m2", "property": "Mössbauer parameters", "of": {"nucleus": "119Sn"}, "method": {"name": "r²SCAN", "program": "dft", "known_error": "In our tests its isomer shifts missed 27 measured ones by 0.12 mm/s on average, and its splittings were typically a quarter off, and too large for tin(II)."}, "notes": ["The parameters are for atoms at rest. Velocities are for the γ ray of 23.87 keV. The splitting has the sign of eQVzz, for the excited level's tabulated quadrupole moment Q of −132 mb (Stone, IAEA, INDC(NDS)-0833, 2021).", "The isomer shift is against CaSnO₃ or SnO₂, from the density at the nucleus by a straight line that is fitted to the measured shifts of 27 sites. How well it ranks similar crystals hasn't been tested.", "Spin–orbit coupling is left out, which can move the gradients at and beside Pt and Sn. In our tests it moved some heavy elements' by next to nothing, and Bi's in Bi₂Se₃ by over half."], "values": {"sites": {"Sn": {"isomer_shift_mm_per_s": 1.76, "quadrupole_splitting_mm_per_s": 0.83, "Vzz_1e21_V_per_m2": -9.98, "asymmetry": 0, "Vzz_axis": "along c"}}}, "structure": {"cell": {"a": 4.221, "c": 11.014}, "sites": [["Ca", "2g", 0, 0.5, 0.2596], ["Pt", "1a", 0, 0, 0], ["Pt", "2g", 0, 0.5, 0.6264], ["Ga", "1c", 0.5, 0.5, 0.5], ["Ga", "1d", 0, 0, 0.5], ["Ga", "2g", 0, 0.5, 0.8492], ["Sn", "1b", 0.5, 0.5, 0]], "relaxed_in": "r²SCAN", "starting_structure": "a calculated one from the Alexandria database"}, "ground_state": {"method": "r²SCAN", "program": "dft", "energy_above_hull_meV_per_atom": 56, "magnetic_order": "none"}, "notes_on_the_results": {"notes": ["By Löwdin's projections, Sn's valence shell holds 1.20 s and 2.70 p electrons, of which the p orbital along the axis of Vzz holds 0.95 electrons, and the two across it 0.87 each on average. These counts move charge from anions to cations, so they compare only between sites with like neighbours, and to about 0.03 electron. In our tests an imbalance of under 0.2 electron followed the gradient poorly. In a few test crystals an s electron was worth about +3.6 mm/s of shift, and a p electron −0.4."]}, "run_times": {"this_property": ["r²SCAN single point with electric field gradients (10 atoms, 1,960 k-points): 28 s on 16 vCPUs (AMD EPYC).", "r²SCAN single point with electric field gradients (10 atoms, 968 k-points): 52 s on 4 vCPUs (AMD EPYC).", "r²SCAN single point (10 atoms, 432 k-points): 39 s on 4 vCPUs (AMD EPYC).", "Together these used 14 vCPU-minutes."]}}